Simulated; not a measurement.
{"formula": "Ag5Cu3HP4O16", "space_group": "C2/c", "property": "relaxed structure and formation energy", "method": {"name": "r²SCAN", "program": "dft", "known_error": "On oxides and halides in our tests, it missed measured formation enthalpies by 0.07 eV per atom and volumes by 1% on average. Its competing phases and elements may have used any of our builds. Put on one zero, their energies agreed within 0.13 meV per atom in nine of ten, but about one magnetic run in fifty ended in another state."}, "notes": ["The hull is built from a list of measured and predicted phases of these elements, in the same method. Most of those were relaxed by a learned potential and then loosely by DFT, which in a few left the potential's cell as it was.", "In our tests the cohesive energies of 22 transition metals missed by 0.4 eV per atom on average, and a compound carries its elements' errors in proportion.", "A label such as Ag1 counts that element's sites, in the structure's order.", "Our list of phases has no other structure of this formula, so none was compared.", "r²SCAN binds monovalent Cu in oxides too weakly against divalent Cu and the metal, by about 0.1 eV for each Cu atom in our test against measurement. So it makes Cu₂O unstable against CuO and Cu, though the real one is stable.", "r²SCAN can choose the wrong magnetic order, or give one to a crystal that really has none."], "caution": "Some of these results are doubtful; see the notes after them.", "values": {"formation_energy_eV_per_atom": -1.458, "energy_above_hull_meV_per_atom": 7, "cohesive_energy_eV_per_atom": 4.47, "band_gap_eV": 0.83, "gap_is_direct": false, "least_direct_gap_eV": 1.04, "density_g_per_cm3": 5.36, "volume_Å3_per_atom": 11.88, "magnetic_order": "ferrimagnetic", "kind_of_order_is_decided_in_this_method": false, "net_moment_μB_per_formula_unit": 1.0, "dimensions_of_bonding": 3, "is_polar": false, "nearest_neighbours_Å": {"H–O": 1.19, "P–O": 1.51, "Cu–O": 1.92, "Ag–O": 2.31}, "neighbours": {"Ag1": "8 O at 2.40 to 2.99 Å [2 more O at 3.58 Å]", "Ag2 and Ag3": "6 O at 2.31 to 2.90 Å and 2 Ag at 3.06 to 3.09 Å [more O from 3.11 Å]", "Cu1": "4 O (2 at 1.92 and 2 at 2.04 Å) [CuO₄ square]", "Cu2": "5 O at 1.93 to 2.20 Å [CuO₅ square pyramid]", "H": "2 O at 1.19 Å (170° apart)", "P1 and P2": "4 O at 1.51 to 1.58 Å", "O1, O3 and O8": "1 P at 1.55 to 1.56 Å, 1 Cu at 1.92 to 1.97 Å (P–O–Cu 118 to 136°) and 2 Ag at 2.38 to 2.71 Å", "O2": "1 H at 1.19 Å, 1 P at 1.58 Å and 3 Ag (1 at 2.31, 1 at 2.69 and 1 at 2.99 Å)", "O4": "1 P at 1.51 Å, 1 Cu at 2.20 Å (P–O–Cu 121°) and 1 Ag at 2.58 Å", "O5": "1 P at 1.53 Å, 1 Cu at 1.93 Å (P–O–Cu 126°) and 1 Ag at 2.40 Å", "O6": "1 P at 1.53 Å and 4 Ag (3 at 2.33 to 2.44 and 1 at 2.90 Å)", "O7": "1 P at 1.56 Å, 2 Cu at 2.04 and 2.10 Å and 1 Ag at 2.75 Å"}, "shortest_distances_of_other_pairs_Å": {"Ag–P": 3.07, "Ag–Cu": 3.22, "Cu–Cu": 3.48}, "lowest_mixture_of_other_formulas": [{"formula": "Ag3PO4", "space_group": "C2/c", "share_of_atoms": 0.46, "formation_energy_eV_per_atom": -1.234, "structure_is_by_analogy": true}, {"formula": "Cu3(PO4)2", "space_group": "P-1", "share_of_atoms": 0.299, "formation_energy_eV_per_atom": -1.667, "structure_is_from": "the Materials Project"}, {"formula": "CuHPO4", "space_group": "R-3", "share_of_atoms": 0.241, "formation_energy_eV_per_atom": -1.654, "structure_is_from": "the Materials Project"}], "energy_above_that_mixture_meV_per_atom": 7}, "measured": ["Measured at 293 K: a = 17.725 Å, b = 5.162 Å, c = 16.597 Å and β = 114.53° (Effenberger and Pertlik, Zeitschrift für Kristallographie, 1991; COD 8104521). The relaxed volume is 0.3% smaller. In the measured cell, the relaxed fractional coordinates put every atom within 0.05 Å of its measured place.", "Measured: volume 11.91 Å³/atom (293 K, diffraction)."], "structure": {"cell": {"a": 17.762, "b": 5.163, "c": 16.51, "beta": 114.5}, "sites": [["Ag", "4e", 0, 0.2449, 0.25], ["Ag", "8f", 0.1372, 0.2194, 0.1268], ["Ag", "8f", 0.1771, 0.2472, 0.7547], ["Cu", "4c", 0.25, 0.25, 0], ["Cu", "8f", 0.1005, 0.2156, 0.4751], ["H", "4e", 0, 0.7575, 0.25], ["P", "8f", 0.0051, 0.3109, 0.6019], ["P", "8f", 0.2173, 0.2382, 0.3786], ["O", "8f", 0.0041, 0.3878, 0.1], ["O", "8f", 0.0348, 0.2233, 0.702], ["O", "8f", 0.0765, 0.2137, 0.5791], ["O", "8f", 0.0795, 0.2036, 0.9557], ["O", "8f", 0.1307, 0.2707, 0.3767], ["O", "8f", 0.2127, 0.3008, 0.2861], ["O", "8f", 0.2203, 0.074, 0.5512], ["O", "8f", 0.25, 0.4557, 0.0971]], "relaxed_in": "r²SCAN", "before_relaxation": {"source": "a measured one from the Crystallography Open Database", "space_group": "C2/c", "cell": {"a": 17.725, "b": 5.162, "c": 16.597, "beta": 114.53}, "sites": [["Ag", "4e", 0, 0.2467, 0.25], ["Ag", "8f", 0.136, 0.2233, 0.125], ["Ag", "8f", 0.1783, 0.2521, 0.7571], ["Cu", "4c", 0.25, 0.25, 0], ["Cu", "8f", 0.1003, 0.2136, 0.4749], ["H", "4e", 0, 0.75, 0.25], ["P", "8f", 0.0057, 0.3095, 0.6024], ["P", "8f", 0.2176, 0.238, 0.3785], ["O", "8f", 0.004, 0.3918, 0.1], ["O", "8f", 0.0357, 0.2217, 0.7014], ["O", "8f", 0.0756, 0.2122, 0.5779], ["O", "8f", 0.0797, 0.202, 0.9537], ["O", "8f", 0.1315, 0.2711, 0.3777], ["O", "8f", 0.2126, 0.2964, 0.2865], ["O", "8f", 0.2203, 0.0725, 0.5523], ["O", "8f", 0.2488, 0.4568, 0.0961]]}}, "notes_on_the_results": {"notes": ["DFT reaches this structure both by itself and after a learned potential has taken the relaxation's first steps. No distortion of lower symmetry was looked for, except any that an order of spins or orbitals brings, so the crystal may be unstable against one.", "Through its 8 O, Ag1 shares edges with 2 Ag, 2 Cu and 2 P, and corners with 6 Ag and 4 P. Through its 6 O, Ag2 shares a face with 1 Cu, edges with 2 Ag and 1 Cu, and corners with 2 Ag (Ag–O–Ag 88 to 98°), 1 Cu and 6 P. Through its 6 O, Ag3 shares edges with 4 Ag and 2 P, and corners with 5 Ag (Ag–O–Ag 88 to 152°), 2 Cu and 2 P. Through its 4 O, Cu1 shares edges with 2 Ag, and corners with 2 Ag, 2 Cu (Cu–O–Cu 114°) and 4 P. Through its 5 O, Cu2 shares a face with 1 Ag, an edge with 1 Ag, and corners with 2 Ag, 1 Cu (Cu–O–Cu 114°) and 5 P. Through its 4 O, P1 shares edges with 2 Ag, and corners with 4 Ag and 3 Cu. Through its 4 O, P2 shares an edge with 1 Ag, and corners with 6 Ag and 4 Cu.", "The formation energy is relative to fcc Ag, fcc Cu, H₂ molecules, black P (measured enthalpies usually start from red P or else from white P, which lies higher) and O₂ molecules.", "The Ag₃PO₄ in the mixture lies 12 meV per atom below a measured form, which is in space group P-43n (COD 1007043).", "The relaxed crystal is itself among the listed phases, and the Materials Project or the COD lists a sample in its space group.", "The magnetic order is undecided, since the lowest states are too close to rank with confidence.", "The band gap runs from the top of the valence bands at the zone-boundary point k = (0.5, 0.5, −0.5) in the minority spin to the bottom of the conduction bands at the zone-boundary point k = (0.5, 0.5, 0) in the other. At their nearest, the two edges' k-points lie 0.21 Å⁻¹ apart. The least direct gap within one spin lies at a point near k = (0.33, 0.42, −0.33). Here k is in the reciprocal axes of the conventional cell.", "Without a U, the gap in r²SCAN of a compound with moments on an open d shell can be several times too narrow."]}, "run_times": {"relaxation_and_ground_state": ["The learned potential PET-MAD, first guess at the structure, which DFT may not use (58 atoms): 28 s on 4 vCPUs (AMD EPYC).", "r²SCAN single point, 26 runs: from 19 s (58 atoms, 36 k-points, light settings) to 7.8 min (116 atoms, 40 k-points, spin-polarised) on 16 vCPUs, summing to 37 min.", "r²SCAN relaxation, 2 runs (58 atoms, spin-polarised): 24 s (25 k-points, 6 steps) and 2.0 min (36 k-points, 9 steps) on 16 vCPUs.", "r²SCAN single point with band energies, 3 runs (58 atoms, 80 k-points, spin-polarised): from 69 s (bands at 68 k-points) to 4.3 min (bands at 100 k-points) on 16 vCPUs, summing to 7.5 min.", "Together these used 13 vCPU-hours."]}}